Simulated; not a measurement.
{"formula": "Mn5Ga2Si", "space_group": "I4/mmm", "property": "magnetic ground state among collinear orders", "method": {"name": "r²SCAN", "program": "dft", "known_error": "On metals of V to Ni other than oxides and halides in our tests, it told rightly whether a magnet has a net moment or is an antiferromagnet in 82 of 96, made strong magnets' net moments 14% too large on average, and gave moments to 13 of 22 that have no magnetic order. Its competing phases and elements may have used one too. Put on one zero, their energies agreed within 0.13 meV per atom in nine of ten, but about one magnetic run in fifty ended in another state."}, "notes": ["The moments are spins alone, and a site's is that within a sphere whose radius is about 0.4 of its atom's shortest bond.", "A label such as Mn1 counts that element's sites, in the structure's order.", "Moments that are too large can reverse the polarisation's sign, as they do in iron.", "In our tests r²SCAN made most magnetic metals' net moments too large, a few by over half. A weak moment can be several times too large, and even a large one may not be real.", "r²SCAN's large moments on Mn made several metals' volumes over 5% too large in our tests."], "caution": "Some of these results are doubtful; see the notes after them.", "structure": {"cell": {"a": 3.744, "c": 14.625}, "sites": [["Mn", "2a", 0, 0, 0], ["Mn", "8g", 0, 0.5, 0.1214], ["Ga", "4e", 0, 0, 0.2485], ["Si", "2b", 0, 0, 0.5]], "relaxed_in": "r²SCAN", "starting_structure": "a calculated one from the Alexandria database"}, "values": {"magnetic_order": "ferrimagnetic", "kind_of_order_is_decided_in_this_method": false, "net_moment_μB_per_formula_unit": 6.71, "magnetisation_T": 0.76, "site_moments_μB": {"Mn1": -3.51, "Mn2": 2.64, "Ga": -0.11, "Si": -0.1}, "spin_polarisation_at_fermi_level_percent": -21, "list_of_orders": [{"order": "the ground state's order (spins opposed in all of the Mn1–Mn2 pairs at 2.64 Å and none of the Mn2–Mn2 pairs at 3.79 Å)", "energy_meV_per_magnetic_atom": -49}, {"order": "spins opposed in all of the Mn1–Mn2 pairs at 2.64 Å and all of the Mn2–Mn2 pairs at 3.79 Å", "energy_meV_per_magnetic_atom": -45}, {"order": "spins opposed in half of the Mn1–Mn2 pairs at 2.64 Å and all of the Mn2–Mn2 pairs at 3.79 Å", "energy_meV_per_magnetic_atom": -19.6}, {"order": "parallel spins", "energy_meV_per_magnetic_atom": 0}]}, "ground_state": {"method": "r²SCAN", "program": "dft", "energy_above_hull_meV_per_atom": 48}, "notes_on_the_results": {"notes": ["By their coarse meshes of k-points, the list's energies can be several meV off.", "The polarisation is averaged over about 0.1 eV, and is negative since it favours the minority spin.", "The magnetic order is undecided, since the lowest states are too close to rank with confidence. One of them has opposed spins and no net moment, and the values are for another. Spins are opposed in all of the Mn1–Mn2 pairs at 2.58 Å and in none of the Mn2–Mn2 pairs at 2.65 Å.", "This is the lowest state found from 14 collinear starts. The list's distances and energies, per Mn, are from rougher runs with fewer k-points, on the structure relaxed from parallel spins. With the two compared states relaxed and with the full k-points, this state lies 60 meV per Mn below parallel spins. The list leaves out further states, from −4.2 up."]}}